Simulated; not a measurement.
{"step": "Hf(CH3O)(MeCp)2(CH3)* → Hf(CH3O)(MeCp)2(CH2)* + H*", "abbreviations": {"MeCp": "methylcyclopentadienyl, C6H7"}, "face": "HfSi(210)", "about": "Part of a network of reactions for the thermal atomic layer deposition of HfSi on itself. The slab was cut from the crystal at rev-vdW-DF2's lattice (a = 6.878, b = 3.778, c = 5.234 Å), and is 6.0 Å thick, with its lowest 42% of atoms held and Si outermost. In rev-vdW-DF2 it had the lowest surface energy of 39 endings of 9 low-index faces that aren't polar, each in its smallest cell, at chemical potentials midway between those of the film's equilibria with its two neighbouring solids. In rev-vdW-DF2's tests of this slab with Cl, CO and an adatom, a finer k-mesh than the energies' moved an energy of adsorption by up to 0.004 eV (0.2%), a wider cell (where the site was the same) by 0.009 eV (0.5%), and more held layers by 0.07 eV (4.1%), where the percentages are of those energies' mean size.", "method": "Plane-wave PAW DFT in our DFT code. rev-vdW-DF2 made the structures and vibrations, from starts that learned potentials proposed, and r²SCAN+rVV10, optB88-vdW and RPBE are single points on those structures. optB88-vdW is close kin to rev-vdW-DF2, so their agreement shows little, and RPBE has no dispersion, so it binds large fragments too weakly. A star marks what is adsorbed. Each fragment is alone in its cell on a clean face, where a film that grows is crowded and rough. Energies are electronic, with no zero-point energy unless they say so. The slab is Hf48Si48, with its lowest 40 atoms held, in a cell of 2.14 nm² by 25 Å, with a dipole correction. Its k-mesh is 2×2 shifted for structures and 2×2 shifted for energies, which are extrapolated from a Gaussian smearing of 0.2 eV. Each energy had a search for lower electronic states. rev-vdW-DF2's also tested for a magnet, and the other methods have spin only where it found one. Wavenumbers are with the slab held still, so by the reduced mass the stretch of a bond to one of its atoms is too low, by up to about half where that atom is much the lighter. Reactants and products are each at their lowest found, and apart, from runs that aren't among those timed here. For a metal complex that any cycle doses, a whole silane, H2, O2, O3 and N2O, that is only among the forms in which it lands from the gas. Free molecules and solids were relaxed in rev-vdW-DF2 too, in cells and meshes of their own, and each method has one cutoff for them and the slab. Atoms count as bonded within 1.22 times the sum of their covalent radii plus 0.1 Å, and hollows of different stacking aren't told apart.", "search": "The learned potential PET-MAD began 18 scans and 40 guesses with the bonds half made, and refined the lowest, which it also tried at 24 other places. Another learned potential climbed from 32 copies of the lowest tops. DFT tried 4 of the lowest paths, and a lower one may exist. Moves between sites and conformers are taken to be faster than the step. One calculator jumped between all these structures, which is the likely cause of any warning on its trajectory's energy.", "known_errors": ["Against 15 barriers of small molecules on Ru, Rh, Ir and NiAl, derived from measurements (three are those of functionals that match molecular beams, one of them RPBE), the mean absolute error was 0.41 eV (46% of the mean size) in rev-vdW-DF2, 0.50 (55%) in r²SCAN+rVV10, 0.35 (39%) in optB88-vdW and 0.16 (18%) in RPBE. On average rev-vdW-DF2 put the 7 from the gas 0.56 eV (77%) too low, the 5 splittings on the surface 0.29 eV (31%) too low and the 3 recombinations 0.28 eV (22%) too high. In rev-vdW-DF2, 29 differences between them of over 0.2 eV (0.87 on average) were 58% off, and 86% had the right sign. So rev-vdW-DF2 missed our pass mark (0.2 eV and 25%, with differences under 50% off and 85% right in sign). RPBE met it. Trends between faces are barely tested. No measured case had a halogen, a precursor or a large ligand, or was on Mo or a silicide.", "In all 26 whole reactions that were checked against tabulated enthalpies (of metal halides, carbonyls and RuO₄), all four methods put the way from the gaseous precursor to the film too far uphill, by a mean 1.6 to 1.9 eV a molecule (47% to 57% of the mean size). Their spread doesn't show this error, and how it's shared among the steps is unknown.", "A random 162 steps were searched again on PET-MAD alone, about three times as hard and from another seed. In rev-vdW-DF2 its top was over 0.1 eV lower (about 14% of a typical barrier) in 24, and that much higher in 11. Only 10 of the lower ones were converged saddles that lead to the products, and those were at most 0.5 eV lower.", "As a test of the program alone, VASP made r²SCAN+rVV10 single points on the same structures for 1099 steps of smaller fragments without spin. Its barriers differed from our DFT code's by a mean 0.004 eV (0.6% of their mean size), and by at most 0.03."], "outcome": "The top is a saddle that was converged on DFT's forces, with a negative curvature along its mode. DFT relaxations from its two sides gave the structures before and after it. Those could stop at 0.05 eV/Å, so either may be a shelf and no true minimum.", "top_above_the_reactants_eV": {"rev-vdW-DF2": 1.34, "r²SCAN+rVV10": 1.42, "optB88-vdW": 1.38, "RPBE": 1.59, "range": "0.25 eV, 17% of their mean size (0.08 eV without RPBE)"}, "top_above_the_free_molecule_eV": {"rev-vdW-DF2": -0.57, "r²SCAN+rVV10": -0.66, "optB88-vdW": -0.67, "RPBE": 1.88, "range": "2.55 eV, 270% of their mean size (0.10 eV without RPBE)", "signs": "differ, but only by RPBE's"}, "reaction_energy_eV": {"rev-vdW-DF2": -0.36, "r²SCAN+rVV10": -0.36, "optB88-vdW": -0.25, "RPBE": -0.04, "range": "0.32 eV, 127% of their mean size (0.11 eV without RPBE)", "signs": "agree"}, "rates": {"about": "By transition-state theory, at kT/h over the highest in free energy of the top and the two sides, with no tunnelling, diffusion or count of equivalent paths. Where two fragments meet, a constant is per site, and is to be multiplied by both coverages. The adsorbate's atoms vibrate harmonically on a rigid slab, with imaginary modes and those under 50 cm⁻¹ raised to that, which understates the entropy of what is loosely bound.", "°C": [200, 300, 400], "forward": {"rev-vdW-DF2_zero_point_change_to_the_top_eV": -0.19, "rev-vdW-DF2_prefactor_over_the_top_at_300_°C_per_s": "1.0e+13", "log10_rate_constant_per_s": {"rev-vdW-DF2": [0.8, 3.0, 4.5], "r²SCAN+rVV10": [-0.1, 2.2, 3.9], "optB88-vdW": [0.3, 2.6, 4.2], "RPBE": [-1.9, 0.8, 2.7], "range": [2.7, 2.2, 1.8], "range_without_RPBE": [0.9, 0.8, 0.6]}}, "backward": {"rev-vdW-DF2_zero_point_change_to_the_top_eV": -0.03, "rev-vdW-DF2_prefactor_over_the_top_at_300_°C_per_s": "9.7e+12", "log10_rate_constant_per_s": {"rev-vdW-DF2": [-4.8, -1.6, 0.6], "r²SCAN+rVV10": [-5.7, -2.4, 0.0], "optB88-vdW": [-4.1, -1.1, 1.1], "RPBE": [-4.1, -1.0, 1.1], "range": [1.6, 1.4, 1.1], "range_without_RPBE": [1.6, 1.3, 1.1]}}, "from_the_gas": {"about": "Of an ideal gas that is trapped at every collision, and then either leaves or takes this step, on 15 sites a nm².", "collisions_per_site_and_s_at_10_Pa": [4100.0, 3700.0, 3500.0], "log10_chance_per_collision": {"rev-vdW-DF2": [-1.3, -2.4, -3.1], "r²SCAN+rVV10": [-0.4, -1.6, -2.4], "optB88-vdW": [-0.4, -1.5, -2.4], "RPBE": [-27.3, -23.9, -21.4], "range": [26.9, 22.4, 19.0], "range_without_RPBE": [0.9, 0.9, 0.7]}}}, "in_rev-vdW-DF2": {"apart": {"Hf(CH3O)(MeCp)2(CH3)*": "Hf to 1 Hf and 1 Si; C to 1 Hf; H to 1 Hf (×2); O to 1 Hf", "Hf(CH3O)(MeCp)2(CH2)*": "Hf to 1 Hf and 1 Si; C to 2 Hf and 1 Si; H to 1 Hf; O to 1 Hf", "H*": "H to 2 Hf"}, "along_the_path": {"before": {"eV_against_the_top_on_the_structures_mesh": -1.18, "parting_C2–H5_Å": 1.12, "bonded": "Hf to 1 Hf and 1 Si; C to 1 Hf; H to 1 Hf (×2); O to 1 Hf"}, "top": {"eV_against_the_top_on_the_structures_mesh": 0.0, "parting_C2–H5_Å": 1.77, "bonded": "Hf to 1 Si; C to 1 Hf; H to 1 Hf (×2); O to 1 Hf"}, "after": {"eV_against_the_top_on_the_structures_mesh": -1.39, "parting_C2–H5_Å": 2.93, "bonded": "Hf to 1 Hf and 1 Si; C to 1 Hf and 1 Si; H to 2 Hf; O to 1 Hf"}}, "at_the_top": {"bonds_to_the_slab_Å": {"Hf1–Si(s)": [2.86], "C2–Hf(s)": [2.27], "H4–Hf(s)": [2.16], "H5–Hf(s)": [1.93], "O36–Hf(s)": [2.12]}, "own_bonds_Å": {"Hf1–C2": 2.4, "Hf1–C10": 2.68, "C6–C10": 1.49, "Hf1–C11": 2.57, "C10–C11": 1.42, "Hf1–C13": 2.5, "C11–C13": 1.43, "Hf1–C15": 2.5, "C13–C15": 1.41, "Hf1–C17": 2.56, "C10–C17": 1.42, "C15–C17": 1.42, "Hf1–C23": 2.66, "C19–C23": 1.5, "Hf1–C24": 2.53, "C23–C24": 1.42, "Hf1–C26": 2.46, "C24–C26": 1.43, "Hf1–C28": 2.51, "C26–C28": 1.42, "Hf1–C30": 2.58, "C23–C30": 1.42, "C28–C30": 1.42, "Hf1–O36": 2.36, "C32–O36": 1.44}, "bader_charge_e": -0.68, "bader_charges_e": {"Hf1": 2.02, "C2": -0.66, "C6": 0.02, "C10": -0.08, "C11": -0.19, "C13": -0.14, "C15": -0.14, "C17": -0.17, "C19": 0.04, "C23": -0.09, "C24": -0.16, "C26": -0.17, "C28": -0.13, "C30": -0.18, "C32": 0.47, "O36": -1.19}, "work_function_eV": {"clean": 4.4, "with_it": 3.64}, "d_band_centre_of_the_bonded_atoms_when_clean_eV": 1.36, "largest_move_of_a_slab_atom_Å": 0.3, "wavenumbers_cm-1": "1023i 36 41 53 57 70 82 89 131 136 150 153 185 189 203 222 224 243 250 260 270 281 286 296 307 324 336 344 358 411 443 481 543 587 591 597 600 630 632 784 789 800 812 828 832 840 841 868 893 896 929 933 939 962 964 967 1011 1013 1019 1022 1034 1042 1069 1073 1128 1142 1214 1222 1226 1230 1347 1348 1354 1356 1363 1385 1386 1399 1401 1414 1419 1421 1435 1440 1453 1455 1484 1487 1513 2583 2912 2927 2934 2971 2979 2980 2995 3005 3009 3030 3031 3092 3122 3133 3134 3147 3151 3162", "structure_Å": "Hf1 0.00 0.00 2.72; C2 1.91 1.23 1.95; H3 2.22 1.94 2.74; H4 2.85 0.60 1.81; H5 2.10 2.63 0.87; C6 0.20 -3.81 2.84; H7 -0.46 -3.70 1.96; H8 -0.35 -4.38 3.61; H9 1.06 -4.42 2.52; C10 0.68 -2.50 3.38; C11 1.83 -1.80 2.95; H12 2.47 -2.08 2.12; C13 2.08 -0.74 3.88; H14 2.95 -0.09 3.89; C15 1.06 -0.77 4.85; H16 0.99 -0.12 5.72; C17 0.16 -1.82 4.51; H18 -0.70 -2.12 5.10; C19 -3.68 0.76 3.37; H20 -3.91 0.29 2.40; H21 -3.96 0.07 4.18; H22 -4.33 1.65 3.46; C23 -2.25 1.19 3.46; C24 -1.37 1.08 4.55; H25 -1.56 0.53 5.47; C26 -0.21 1.88 4.28; H27 0.63 2.04 4.95; C28 -0.38 2.47 3.01; H29 0.31 3.15 2.51; C30 -1.61 2.01 2.49; H31 -2.08 2.38 1.57; C32 -2.60 -2.10 2.87; H33 -3.65 -2.05 2.53; H34 -2.54 -1.63 3.87; H35 -2.31 -3.15 2.95; O36 -1.74 -1.40 1.95; Si(s) -0.14 0.17 -0.13; Hf(s) 2.42 1.09 -0.25; Hf(s) -2.02 -1.67 -0.13"}}, "notes": ["Whatever has over nine atoms other than H is in a wider cell than the rest. Each energy is taken against its own cell's clean slab.", "In RPBE the reactant lies above the free molecule at this structure, so that method's rates here mean little."], "run_times": ["a search for a fragment's poses with the learned potential PET-MAD (132 atoms): 1,564 s on 16 vCPUs (AMD EPYC).", "a search for a step's saddles with the learned potential PET-MAD (132 atoms): 2,719 s on 16 vCPUs (AMD EPYC).", "rev-vdW-DF2 search for a saddle and its ends in our DFT code, with the learned potential PET-MAD choosing the steps, 2 runs (132 atoms): 2,174 to 4,989 s each on 16 vCPUs (Intel Xeon).", "rev-vdW-DF2 relaxation of a slab in our DFT code (96 atoms): 89 s on 16 vCPUs (AMD EPYC).", "rev-vdW-DF2 single point on a slab in our DFT code, with a search for lower electronic states, 3 runs (96 to 132 atoms): 130 to 369 s each on 16 vCPUs (AMD EPYC, Intel Xeon).", "r²SCAN+rVV10 single point on a slab in our DFT code, with a search for lower electronic states, 2 runs (96 to 132 atoms): 327 to 348 s each on 16 vCPUs (AMD EPYC, Intel Xeon).", "optB88-vdW single point on a slab in our DFT code, with a search for lower electronic states, 2 runs (96 to 132 atoms): 127 to 138 s each on 16 vCPUs (Intel Xeon).", "RPBE single point on a slab in our DFT code, with a search for lower electronic states, 2 runs (96 to 132 atoms): 66 to 101 s each on 16 vCPUs (AMD EPYC, Intel Xeon).", "searches for saddles and their ends with a learned potential, and not DFT (132 atoms): 19 s on one shared H100.", "rev-vdW-DF2 force constants of an adsorbate by finite differences in our DFT code, 6 runs (132 atoms): 1,567 to 5,473 s each on 16 vCPUs (AMD EPYC, Intel Xeon)."]}